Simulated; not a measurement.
{"material": "amorphous SiO₂/largely crystalline HfO₂ with an oxide layer of 50% Mo and 50% Ta", "family": "dipole layers between amorphous silica and largely crystalline hafnia", "design": {"dopant": "Mo", "codopant": "Ta", "share": 50}, "added_cations_1e14_per_cm2": {"Mo": 3.63, "Ta": 3.63}, "method": "Learned potentials made this structure. NEP89 quenched the two films, and PET-MAD relaxed them, and then, with every mass set to 25 u, melted the middle of the stack at 5000 K, held it at 3200 K for 4.5 ps, cooled it to 1400 K in 9 ps and then to 100 K, and relaxed it. r²SCAN at 500 eV (PAW, Γ point, dipole correction) then relaxed it for up to 12 steps, towards 0.12 eV/Å. Atoms tagged 0 stayed where the potentials put them, and those tagged 2 moved as one body. The undoped stacks' and crystalline oxides' values were calculated beforehand in the DFT code, with the same PAW files. A threshold shift is the vacuum step of a blank, which is the same stack with a layer of HfO₂, less this stack's.", "check_against_measurements": "This method missed its check: for six elements, differences between mean shifts were 0.32 V off, where 0.25 was allowed and predicting no change gives 0.44. That supports a large change's direction, and not its size. The other quantities are unchecked. No measured shift was compared for Mo.", "limits": "There is no silicon channel, gate metal or fixed charge, and the layer was put at the interface by hand. The potentials have no explicit long-range electrostatics. PET-MAD's energies favour large dipoles more than r²SCAN's do, so it probably exaggerates differences between layers. The slab's free faces can set its gap. The melt's height is fixed by an assumed volume for each oxide, which the added thickness mostly repeats.", "note": "This is one small glass. Its step scatters from glass to glass by 0.6 to 1.2 V, depending on the layer, so only the mean of many is a prediction. A state's shares are as the DFT code divides it among the atoms, and another division would give other shares.", "zero_of_the_shifts": "The blank only adds HfO₂ to HfO₂, which should shift nothing, yet its vacuum step lies 0.26 ± 0.05 V from that of the stack with no layer, for an unknown cause. So the zero of these shifts is unsure by about that much, and those from the blank were mostly more negative than the measured ones.", "threshold_shift_of_all_cells_V": {"mean": -0.344, "standard_error": 0.074, "cells": 125, "mean_from_the_stack_with_no_layer": -0.078}, "r2SCAN": {"vacuum_step_hafnia_less_silica_eV": -1.41, "slab_gap_eV": 2.984, "highest_filled_state_shares": {"O": 0.96, "Si": 0.03, "Hf": 0.0, "Ta": 0.01, "Mo": 0.0}, "lowest_empty_state_shares": {"O": 0.4, "Si": 0.0, "Hf": 0.07, "Ta": 0.0, "Mo": 0.54}, "threshold_shift_V": -0.517, "largest_force_left_eV_per_angstrom": 0.07, "dopants": {"Mo": {"effective_coordination_number": 4.18, "oxygen_bond_angstrom": 1.798, "share_of_its_oxygens_on_Si": 0.11, "share_of_its_oxygens_on_Hf": 0.78}, "Ta": {"effective_coordination_number": 4.56, "oxygen_bond_angstrom": 1.903, "share_of_its_oxygens_on_Si": 0.44, "share_of_its_oxygens_on_Hf": 0.44}}, "Si_O_Si_bridges": 44, "oxygens_on_one_Si": 9, "O_O_bonds": 0}, "structure_from_the_learned_potentials": {"cell_angstrom": [10.5, 10.5, 30.0], "elements": "O O O O Si O O Si Si Si O O Si O O O O Si Si O O O O O Si Si O Si O O O O O Si Si Si O Si Si Si Si O O O O O O Si O O O O O O O O O O Si Si Si O O Si O O Si O O O Si O O O O O Hf O O Hf O O O O Hf O O O O O O O Hf O Hf O Hf O O Hf O O Hf Hf Hf Hf O Hf Hf O O Hf O O Hf O O O O O O Hf Hf O Hf O O O O O Hf Hf Hf O O Hf O Hf O O Hf O O O O Ta O O O O O Ta O O O O Ta O O O Ta Mo O Mo O O Mo O O O O O O Mo", "tags": "101101000001100010010001011001010111111110001101100101011110111010010001211112222122122111112211122211121112211212122121211121121212222212211222111111111111111111111111111111", "positions_angstrom": [[1.128, 5.919, 10.593], [8.428, 9.501, 7.259], [1.154, 2.632, 9.517], [1.204, 6.136, 13.451], [6.46, 1.243, 5.782], [3.064, 3.322, 11.236], [7.334, 5.438, 5.499], [0.918, 10.482, 6.296], [5.293, 10.36, 8.027], [8.407, 6.592, 5.958], [3.147, 2.494, 5.865], [8.471, 4.524, 11.227], [6.712, 9.868, 10.33], [2.041, 4.934, 5.835], [6.105, 4.55, 7.749], [6.341, 0.931, 7.375], [5.289, 10.252, 9.627], [0.314, 2.493, 8.109], [7.405, 8.448, 7.954], [2.406, 9.281, 9.813], [0.814, 1.424, 7.019], [8.409, 8.034, 5.127], [5.873, 8.886, 7.566], [4.878, 5.254, 9.921], [0.693, 5.272, 6.703], [4.913, 10.397, 12.511], [4.515, 1.252, 11.787], [3.574, 0.929, 5.91], [9.287, 2.164, 8.502], [4.951, 2.673, 9.504], [3.861, 0.274, 7.386], [3.637, 9.485, 12.255], [2.281, 0.068, 5.398], [0.912, 9.409, 9.132], [0.714, 6.692, 11.999], [8.489, 6.084, 10.854], [5.262, 5.59, 12.618], [0.313, 6.492, 9.295], [9.166, 1.136, 9.782], [5.918, 4.168, 13.261], [2.982, 8.507, 11.168], [7.872, 6.982, 7.45], [10.147, 10.115, 5.348], [5.003, 0.852, 5.112], [9.808, 2.284, 13.989], [0.118, 8.073, 9.49], [0.218, 3.897, 7.368], [4.576, 2.685, 11.094], [1.455, 1.364, 11.916], [9.927, 5.966, 5.932], [1.153, 6.205, 7.931], [6.938, 6.576, 10.934], [7.592, 0.254, 5.122], [1.608, 8.038, 11.892], [3.555, 4.084, 7.876], [7.692, 0.543, 9.871], [4.216, 7.438, 10.933], [5.82, 3.409, 11.775], [1.523, 2.812, 11.108], [6.264, 4.364, 6.117], [5.327, 6.228, 11.132], [10.431, 0.11, 9.667], [9.262, 6.014, 9.408], [4.898, 4.13, 8.789], [9.154, 1.826, 11.272], [6.743, 2.852, 5.667], [3.355, 4.049, 6.25], [0.447, 3.705, 11.975], [0.94, 9.397, 7.5], [4.732, 4.597, 5.562], [8.635, 9.6, 5.649], [7.418, 8.605, 9.579], [4.547, 9.535, 23.072], [5.399, 9.971, 20.064], [0.637, 7.855, 20.986], [5.114, 7.11, 16.826], [9.552, 6.454, 17.409], [7.316, 0.789, 24.832], [2.018, 9.534, 22.866], [0.776, 2.536, 24.454], [7.316, 7.792, 24.844], [8.329, 2.441, 19.117], [7.316, 4.284, 24.838], [4.873, 4.29, 24.881], [4.907, 0.853, 18.511], [4.873, 7.784, 24.883], [4.552, 2.538, 23.067], [8.427, 7.869, 21.302], [5.405, 2.379, 19.724], [8.504, 4.268, 21.298], [1.002, 4.449, 20.501], [0.886, 6.14, 18.715], [6.021, 2.536, 24.461], [9.795, 9.535, 23.075], [4.365, 8.881, 15.701], [2.608, 5.432, 15.818], [7.252, 2.794, 20.693], [4.874, 0.788, 24.883], [7.267, 6.044, 22.883], [6.02, 9.535, 24.464], [4.977, 3.021, 14.072], [3.292, 7.971, 21.237], [4.49, 4.315, 19.509], [0.771, 6.036, 24.457], [1.906, 2.326, 20.783], [1.652, 9.54, 20.896], [0.46, 0.684, 20.805], [3.433, 7.786, 23.352], [6.016, 6.037, 24.464], [6.14, 4.678, 20.513], [2.851, 0.941, 18.565], [8.68, 7.788, 23.366], [5.746, 5.112, 14.859], [7.266, 9.537, 22.879], [7.637, 6.086, 20.686], [4.55, 6.038, 23.064], [10.128, 4.29, 24.885], [7.837, 5.803, 16.462], [2.069, 7.789, 24.83], [8.192, 0.814, 21.15], [9.796, 6.04, 23.071], [1.828, 6.37, 20.651], [7.273, 9.412, 20.666], [3.036, 0.758, 21.252], [3.436, 4.287, 23.349], [6.592, 0.461, 17.516], [0.546, 2.515, 19.116], [2.023, 2.538, 22.866], [6.247, 7.54, 20.0], [2.07, 4.283, 24.823], [4.415, 8.132, 19.452], [3.438, 0.786, 23.349], [8.684, 4.288, 23.364], [10.129, 0.788, 24.884], [9.799, 2.54, 23.071], [0.775, 9.534, 24.456], [10.37, 4.39, 17.17], [8.686, 0.787, 23.361], [2.069, 0.784, 24.82], [8.687, 5.96, 19.091], [9.547, 0.926, 19.318], [2.02, 6.042, 22.87], [10.127, 7.784, 24.888], [7.272, 2.542, 22.877], [4.663, 2.092, 16.785], [2.1, 9.968, 17.533], [0.321, 6.94, 15.863], [4.386, 9.366, 17.776], [8.301, 9.86, 19.0], [0.365, 10.48, 17.905], [3.17, 0.086, 15.93], [9.071, 3.25, 12.456], [6.462, 9.0, 15.673], [9.56, 6.818, 11.906], [3.637, 6.191, 19.48], [2.337, 2.27, 14.704], [4.11, 1.735, 15.102], [3.348, 3.872, 21.111], [0.822, 10.224, 14.338], [6.325, 9.792, 11.909], [0.938, 1.361, 13.759], [6.075, 5.657, 16.465], [4.931, 0.121, 14.151], [0.962, 4.241, 18.537], [2.675, 3.882, 18.28], [8.728, 8.222, 17.158], [7.715, 9.71, 16.777], [3.497, 7.651, 14.403], [5.551, 4.514, 17.698], [2.368, 8.288, 16.487], [7.533, 3.828, 13.516], [8.723, 0.177, 15.855], [2.338, 8.855, 19.12], [1.95, 6.794, 15.094]]}, "structure_after_r2SCAN": {"cell_angstrom": [10.5, 10.5, 30.0], "elements": "O O O O Si O O Si Si Si O O Si O O O O Si Si O O O O O Si Si O Si O O O O O Si Si Si O Si Si Si Si O O O O O O Si O O O O O O O O O O Si Si Si O O Si O O Si O O O Si O O O O O Hf O O Hf O O O O Hf O O O O O O O Hf O Hf O Hf O O Hf O O Hf Hf Hf Hf O Hf Hf O O Hf O O Hf O O O O O O Hf Hf O Hf O O O O O Hf Hf Hf O O Hf O Hf O O Hf O O O O Ta O O O O O Ta O O O O Ta O O O Ta Mo O Mo O O Mo O O O O O O Mo", "tags": "101101000001100010010001011001010111111110001101100101011110111010010001211112222122122111112211122211121112211212122121211121121212222212211222111111111111111111111111111111", "positions_angstrom": [[1.179, 5.878, 10.589], [8.428, 9.501, 7.259], [1.174, 2.618, 9.509], [1.354, 6.068, 13.446], [6.46, 1.243, 5.782], [3.122, 3.29, 11.214], [7.334, 5.438, 5.499], [0.918, 10.482, 6.296], [5.293, 10.36, 8.027], [8.407, 6.592, 5.958], [3.147, 2.494, 5.865], [8.581, 4.478, 11.29], [6.732, 9.842, 10.309], [2.041, 4.934, 5.835], [6.105, 4.55, 7.749], [6.341, 0.931, 7.375], [5.303, 10.24, 9.626], [0.314, 2.493, 8.109], [7.405, 8.448, 7.954], [2.441, 9.234, 9.804], [0.814, 1.424, 7.019], [8.409, 8.034, 5.127], [5.873, 8.886, 7.566], [4.914, 5.241, 9.935], [0.693, 5.272, 6.703], [4.97, 10.362, 12.48], [4.581, 1.221, 11.766], [3.574, 0.929, 5.91], [9.287, 2.164, 8.502], [4.983, 2.661, 9.476], [3.861, 0.274, 7.386], [3.676, 9.475, 12.235], [2.281, 0.068, 5.398], [0.938, 9.383, 9.131], [0.805, 6.632, 12.015], [8.566, 6.032, 10.904], [5.329, 5.519, 12.631], [0.342, 6.472, 9.313], [9.183, 1.103, 9.756], [5.986, 4.08, 13.248], [3.04, 8.473, 11.159], [7.872, 6.982, 7.45], [10.147, 10.115, 5.348], [5.003, 0.852, 5.112], [9.892, 2.137, 13.97], [0.145, 8.054, 9.51], [0.218, 3.897, 7.368], [4.627, 2.651, 11.066], [1.564, 1.291, 11.862], [9.927, 5.966, 5.932], [1.153, 6.205, 7.931], [7.013, 6.522, 10.982], [7.592, 0.254, 5.122], [1.687, 7.983, 11.895], [3.555, 4.084, 7.876], [7.71, 0.513, 9.84], [4.298, 7.418, 10.96], [5.884, 3.358, 11.746], [1.59, 2.754, 11.093], [6.264, 4.364, 6.117], [5.394, 6.19, 11.155], [10.455, 0.088, 9.651], [9.296, 5.985, 9.438], [4.898, 4.13, 8.789], [9.192, 1.765, 11.257], [6.743, 2.852, 5.667], [3.355, 4.049, 6.25], [0.533, 3.618, 12.01], [0.94, 9.397, 7.5], [4.732, 4.597, 5.562], [8.635, 9.6, 5.649], [7.423, 8.565, 9.578], [4.823, 9.407, 23.063], [5.674, 9.839, 20.059], [0.941, 7.718, 20.997], [5.492, 7.02, 16.766], [9.778, 6.281, 17.358], [7.592, 0.661, 24.822], [2.294, 9.405, 22.856], [1.052, 2.407, 24.445], [7.591, 7.663, 24.834], [8.591, 2.306, 19.117], [7.591, 4.156, 24.828], [5.148, 4.161, 24.871], [5.177, 0.733, 18.506], [5.148, 7.655, 24.874], [4.827, 2.409, 23.058], [8.706, 7.736, 21.292], [5.669, 2.26, 19.708], [8.778, 4.138, 21.287], [1.262, 4.322, 20.495], [1.184, 5.999, 18.7], [6.296, 2.408, 24.451], [10.07, 9.407, 23.065], [4.609, 8.766, 15.675], [2.825, 5.301, 15.746], [7.516, 2.677, 20.682], [5.15, 0.66, 24.874], [7.543, 5.916, 22.873], [6.295, 9.407, 24.454], [5.031, 2.942, 14.05], [3.591, 7.848, 21.227], [4.76, 4.194, 19.503], [1.046, 5.908, 24.447], [2.179, 2.207, 20.768], [1.941, 9.413, 20.886], [0.737, 0.552, 20.82], [3.708, 7.658, 23.342], [6.291, 5.908, 24.454], [6.426, 4.562, 20.48], [3.108, 0.782, 18.571], [8.956, 7.659, 23.356], [5.9, 4.99, 14.853], [7.541, 9.409, 22.869], [7.929, 5.957, 20.67], [4.825, 5.91, 23.054], [10.404, 4.161, 24.876], [8.14, 5.548, 16.355], [2.345, 7.661, 24.82], [8.477, 0.681, 21.139], [10.072, 5.911, 23.061], [2.125, 6.238, 20.624], [7.546, 9.271, 20.656], [3.316, 0.641, 21.24], [3.711, 4.159, 23.339], [6.898, 0.369, 17.58], [0.805, 2.378, 19.122], [2.298, 2.41, 22.856], [6.551, 7.414, 19.962], [2.345, 4.155, 24.814], [4.714, 8.016, 19.44], [3.713, 0.658, 23.34], [8.959, 4.16, 23.354], [10.405, 0.659, 24.874], [10.074, 2.411, 23.062], [1.05, 9.405, 24.446], [10.651, 4.257, 17.142], [8.962, 0.659, 23.351], [2.345, 0.656, 24.81], [8.975, 5.808, 19.064], [9.814, 0.798, 19.34], [2.295, 5.914, 22.861], [10.402, 7.656, 24.878], [7.547, 2.414, 22.867], [4.879, 1.927, 16.764], [2.366, 9.812, 17.55], [0.587, 6.893, 15.909], [4.668, 9.252, 17.752], [8.592, 9.709, 19.001], [0.636, 10.302, 17.947], [3.36, -0.062, 15.921], [9.148, 3.147, 12.484], [6.689, 9.034, 15.626], [9.652, 6.761, 11.95], [3.943, 6.074, 19.462], [2.437, 2.124, 14.737], [4.228, 1.622, 15.099], [3.627, 3.776, 21.12], [0.981, 10.114, 14.229], [6.373, 9.746, 11.888], [1.058, 1.266, 13.715], [6.364, 5.511, 16.429], [5.051, 0.058, 14.112], [1.226, 4.108, 18.53], [2.956, 3.717, 18.326], [8.803, 7.997, 17.157], [7.958, 9.591, 16.801], [3.711, 7.556, 14.364], [5.825, 4.408, 17.689], [2.694, 8.105, 16.506], [7.589, 3.688, 13.518], [9.077, 0.011, 15.96], [2.638, 8.692, 19.125], [2.182, 6.694, 15.069]]}, "run_times": ["melt and quench of 2 cells with the learned potential PET-MAD, 64 runs (174 atoms): 3,138 to 5,772 s each on 4 vCPUs (AMD EPYC, Intel Xeon).", "r²SCAN relaxation, 128 runs (174 atoms): 139 to 947 s each on 16 vCPUs (AMD EPYC, Intel Xeon).", "HSE06 single point, 4 runs (174 atoms): 534 to 1,585 s each on 16 vCPUs (AMD EPYC, Intel Xeon)."]}